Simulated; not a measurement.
{"material": "amorphous Nb₂O₅ on 4H-SiC", "family": "amorphous insulators on GaN and silicon carbide", "design": {"channel": "4H-SiC", "host": "Nb", "guest": null, "share": 0.4, "nitrogen": 0}, "what": "one periodic stack of amorphous Nb₂O₅ and 4H-SiC(0001), with two interfaces", "formula": "Nb26C120H24O77Si120", "method": "Quenched from the melt with the learned potential PET-MAD, and partly relaxed in r²SCAN with the channel's inner planes held. The barriers use this stack's line-up, HSE06 edges for the channel, and dielectric-dependent PBE0 edges for the vibrating glass. The channel is two mirrored halves, whose backs are capped with hydrogen and face each other across a gap.", "check_against_measurements": {"summary": "Barriers for holes were compared with 18 photoemission values from three groups, mostly of simple oxides on GaN. A change of insulator within one group's values was 0.63 eV off, against 1.03 eV for predicting no change, but among the metal oxides alone it was hardly better than predicting no change. Barriers for electrons failed the same check (1.6 eV off, no better than no change), and oxynitrides, the interface's own dipole and the other properties are unchecked.", "properties": {"barrier for holes": {"bar": "missed, with an error in a change of 0.63 eV, where 0.5 was allowed and predicting no change gives 1.03", "least_change_taken_as_resolved": "0.65 eV"}}, "failed": {"barrier for electrons": "an error in a change of 1.63 eV, against a bar of 0.50 and 1.60 for predicting no change"}}, "caveats": ["The hybrid's gaps of these glasses can miss those of real films by about 2 eV either way. Silica's is 9.9 eV against a measured 8.9 (Afanas'ev and Stesmans, 2000), and MgO's barriers on GaN are 2.3 eV for holes and 0.1 for electrons, against a measured 1.2 and 2.8 (Supardan and colleagues, 2019)."], "caution": "Some of these results are doubtful; see the notes after them.", "quench_ps": 13.8, "barriers_ev": {"electrons": -0.578, "holes": 2.708}, "r2scan_gap_at_one_k_point_ev": 1.341, "largest_force_left_ev_angstrom": 0.043, "structure_from_learned_potential": {"lattice_angstrom": [[9.228, 5.328, 0.0], [-9.228, 5.328, 0.0], [0.0, 0.0, 51.113]], "sites_fractional": [["Si", 0.0013, 0.5029, 0.5357], ["Si", 0.1686, 0.8423, 0.5366], ["Si", 0.9994, 0.0035, 0.5362], ["Si", 0.1654, 0.3384, 0.5368], ["Si", 0.3313, 0.6676, 0.5372], ["Si", 0.336, 0.1712, 0.5354], ["Si", 0.498, 0.5038, 0.5358], ["Si", 0.6629, 0.8328, 0.5367], ["Si", 0.5036, 0.0087, 0.537], ["Si", 0.6669, 0.3381, 0.5356], ["Si", 0.831, 0.6652, 0.5367], ["Si", 0.8329, 0.173, 0.5355], ["C", 0.1676, 0.6726, 0.5246], ["C", 0.3362, 0.0045, 0.5236], ["C", 0.1665, 0.1702, 0.5241], ["C", 0.332, 0.5032, 0.5236], ["C", 0.498, 0.8368, 0.5249], ["C", 0.5007, 0.3382, 0.5237], ["C", 0.667, 0.669, 0.5238], ["C", 0.8315, 0.0024, 0.5251], ["C", 0.6669, 0.1716, 0.5231], ["C", 0.8344, 0.5023, 0.5236], ["C", 0.9976, 0.835, 0.5245], ["C", 0.9997, 0.3361, 0.5233], ["Si", 0.1672, 0.6679, 0.4873], ["Si", 0.3341, 0.0005, 0.487], ["Si", 0.1666, 0.1674, 0.4872], ["Si", 0.3329, 0.5005, 0.487], ["Si", 0.4992, 0.8337, 0.4875], ["Si", 0.5, 0.3341, 0.4869], ["Si", 0.6668, 0.6671, 0.487], ["Si", 0.8329, 0.0001, 0.4874], ["Si", 0.6665, 0.1675, 0.4867], ["Si", 0.8336, 0.5003, 0.4869], ["Si", 0.9993, 0.8333, 0.4873], ["Si", 0.9999, 0.3338, 0.4868], ["C", 0.1667, 0.5, 0.4747], ["C", 0.3333, 0.8333, 0.4747], ["C", 0.1667, 1.0, 0.4747], ["C", 0.3333, 0.3333, 0.4747], ["C", 0.5, 0.6667, 0.4747], ["C", 0.5, 0.1667, 0.4747], ["C", 0.6667, 0.5, 0.4747], ["C", 0.8333, 0.8333, 0.4747], ["C", 0.6667, 1.0, 0.4747], ["C", 0.8333, 0.3333, 0.4747], ["C", 0.0, 0.6667, 0.4747], ["C", 0.0, 0.1667, 0.4747], ["Si", 0.1667, 0.5, 0.4376], ["Si", 0.3333, 0.8333, 0.4376], ["Si", 0.1667, 1.0, 0.4376], ["Si", 0.3333, 0.3333, 0.4376], ["Si", 0.5, 0.6667, 0.4376], ["Si", 0.5, 0.1667, 0.4376], ["Si", 0.6667, 0.5, 0.4376], ["Si", 0.8333, 0.8333, 0.4376], ["Si", 0.6667, 1.0, 0.4376], ["Si", 0.8333, 0.3333, 0.4376], ["Si", 0.0, 0.6667, 0.4376], ["Si", 0.0, 0.1667, 0.4376], ["C", 0.1667, 0.6667, 0.4253], ["C", 0.3333, 0.0, 0.4253], ["C", 0.1667, 0.1667, 0.4253], ["C", 0.3333, 0.5, 0.4253], ["C", 0.5, 0.8333, 0.4253], ["C", 0.5, 0.3333, 0.4253], ["C", 0.6667, 0.6667, 0.4253], ["C", 0.8333, 0.0, 0.4253], ["C", 0.6667, 0.1667, 0.4253], ["C", 0.8333, 0.5, 0.4253], ["C", 0.0, 0.8333, 0.4253], ["C", 0.0, 0.3333, 0.4253], ["Si", 0.1667, 0.6667, 0.3884], ["Si", 0.3333, 0.0, 0.3884], ["Si", 0.1667, 0.1667, 0.3884], ["Si", 0.3333, 0.5, 0.3884], ["Si", 0.5, 0.8333, 0.3884], ["Si", 0.5, 0.3333, 0.3884], ["Si", 0.6667, 0.6667, 0.3884], ["Si", 0.8333, 0.0, 0.3884], ["Si", 0.6667, 0.1667, 0.3884], ["Si", 0.8333, 0.5, 0.3884], ["Si", 0.0, 0.8333, 0.3884], ["Si", 0.0, 0.3333, 0.3884], ["C", 1.0, 0.5, 0.3762], ["C", 0.1667, 0.8333, 0.3762], ["C", 0.0, 0.0, 0.3762], ["C", 0.1667, 0.3333, 0.3762], ["C", 0.3333, 0.6667, 0.3762], ["C", 0.3333, 0.1667, 0.3762], ["C", 0.5, 0.5, 0.3762], ["C", 0.6667, 0.8333, 0.3762], ["C", 0.5, 1.0, 0.3762], ["C", 0.6667, 0.3333, 0.3762], ["C", 0.8333, 0.6667, 0.3762], ["C", 0.8333, 0.1667, 0.3762], ["Si", 1.0, 0.5, 0.3391], ["Si", 0.1667, 0.8333, 0.3391], ["Si", 0.0, 0.0, 0.3391], ["Si", 0.1667, 0.3333, 0.3391], ["Si", 0.3333, 0.6667, 0.3391], ["Si", 0.3333, 0.1667, 0.3391], ["Si", 0.5, 0.5, 0.3391], ["Si", 0.6667, 0.8333, 0.3391], ["Si", 0.5, 1.0, 0.3391], ["Si", 0.6667, 0.3333, 0.3391], ["Si", 0.8333, 0.6667, 0.3391], ["Si", 0.8333, 0.1667, 0.3391], ["C", 0.1667, 0.6667, 0.3268], ["C", 0.3333, 0.0, 0.3268], ["C", 0.1667, 0.1667, 0.3268], ["C", 0.3333, 0.5, 0.3268], ["C", 0.5, 0.8333, 0.3268], ["C", 0.5, 0.3333, 0.3268], ["C", 0.6667, 0.6667, 0.3268], ["C", 0.8333, 0.0, 0.3268], ["C", 0.6667, 0.1667, 0.3268], ["C", 0.8333, 0.5, 0.3268], ["C", 0.0, 0.8333, 0.3268], ["C", 0.0, 0.3333, 0.3268], ["H", 0.1667, 0.6667, 0.3058], ["H", 0.3333, 0.0, 0.3058], ["H", 0.1667, 0.1667, 0.3058], ["H", 0.3333, 0.5, 0.3058], ["H", 0.5, 0.8333, 0.3058], ["H", 0.5, 0.3333, 0.3058], ["H", 0.6667, 0.6667, 0.3058], ["H", 0.8333, 0.0, 0.3058], ["H", 0.6667, 0.1667, 0.3058], ["H", 0.8333, 0.5, 0.3058], ["H", 0.0, 0.8333, 0.3058], ["H", 0.0, 0.3333, 0.3058], ["Si", 0.0003, 0.5019, 0.9999], ["Si", 0.164, 0.8299, 0.9999], ["Si", 0.9988, 0.9987, 0.9997], ["Si", 0.1706, 0.3374, 0.9995], ["Si", 0.3329, 0.6654, 0.9995], ["Si", 0.3344, 0.1671, 0.9995], ["Si", 0.5008, 0.5004, 0.0011], ["Si", 0.6711, 0.8346, 0.9991], ["Si", 0.4982, 0.0005, 0.9996], ["Si", 0.6634, 0.3333, 0.9998], ["Si", 0.832, 0.6655, 0.0007], ["Si", 0.8344, 0.1688, 0.9985], ["C", 0.1672, 0.6664, 0.0127], ["C", 0.3312, 0.9986, 0.012], ["C", 0.1668, 0.1667, 0.0111], ["C", 0.3355, 0.5018, 0.0128], ["C", 0.5018, 0.8344, 0.0108], ["C", 0.4985, 0.3326, 0.0129], ["C", 0.6674, 0.6678, 0.0127], ["C", 0.8343, 0.0027, 0.012], ["C", 0.6666, 0.1672, 0.0115], ["C", 0.8316, 0.4986, 0.0122], ["C", 0.9988, 0.8324, 0.0124], ["C", 0.0006, 0.3344, 0.0115], ["Si", 0.1668, 0.6665, 0.0492], ["Si", 0.3328, 0.9996, 0.049], ["Si", 0.1667, 0.1667, 0.0487], ["Si", 0.3336, 0.5003, 0.0493], ["Si", 0.5004, 0.8335, 0.0485], ["Si", 0.4996, 0.333, 0.0494], ["Si", 0.6669, 0.6671, 0.0494], ["Si", 0.8335, 0.0007, 0.0489], ["Si", 0.6669, 0.1668, 0.0488], ["Si", 0.8329, 0.4996, 0.0492], ["Si", 0.9998, 0.8332, 0.0492], ["Si", 1.0, 0.3334, 0.0487], ["C", 0.1667, 0.5, 0.0615], ["C", 0.3333, 0.8333, 0.0615], ["C", 0.1667, 1.0, 0.0615], ["C", 0.3333, 0.3333, 0.0615], ["C", 0.5, 0.6667, 0.0615], ["C", 0.5, 0.1667, 0.0615], ["C", 0.6667, 0.5, 0.0615], ["C", 0.8333, 0.8333, 0.0615], ["C", 0.6667, 1.0, 0.0615], ["C", 0.8333, 0.3333, 0.0615], ["C", 0.0, 0.6667, 0.0615], ["C", 0.0, 0.1667, 0.0615], ["Si", 0.1667, 0.5, 0.0985], ["Si", 0.3333, 0.8333, 0.0985], ["Si", 0.1667, 1.0, 0.0985], ["Si", 0.3333, 0.3333, 0.0985], ["Si", 0.5, 0.6667, 0.0985], ["Si", 0.5, 0.1667, 0.0985], ["Si", 0.6667, 0.5, 0.0985], ["Si", 0.8333, 0.8333, 0.0985], ["Si", 0.6667, 1.0, 0.0985], ["Si", 0.8333, 0.3333, 0.0985], ["Si", 0.0, 0.6667, 0.0985], ["Si", 0.0, 0.1667, 0.0985], ["C", 0.1667, 0.6667, 0.1109], ["C", 0.3333, 0.0, 0.1109], ["C", 0.1667, 0.1667, 0.1109], ["C", 0.3333, 0.5, 0.1109], ["C", 0.5, 0.8333, 0.1109], ["C", 0.5, 0.3333, 0.1109], ["C", 0.6667, 0.6667, 0.1109], ["C", 0.8333, 0.0, 0.1109], ["C", 0.6667, 0.1667, 0.1109], ["C", 0.8333, 0.5, 0.1109], ["C", 0.0, 0.8333, 0.1109], ["C", 0.0, 0.3333, 0.1109], ["Si", 0.1667, 0.6667, 0.1478], ["Si", 0.3333, 0.0, 0.1478], ["Si", 0.1667, 0.1667, 0.1478], ["Si", 0.3333, 0.5, 0.1478], ["Si", 0.5, 0.8333, 0.1478], ["Si", 0.5, 0.3333, 0.1478], ["Si", 0.6667, 0.6667, 0.1478], ["Si", 0.8333, 0.0, 0.1478], ["Si", 0.6667, 0.1667, 0.1478], ["Si", 0.8333, 0.5, 0.1478], ["Si", 0.0, 0.8333, 0.1478], ["Si", 0.0, 0.3333, 0.1478], ["C", 1.0, 0.5, 0.16], ["C", 0.1667, 0.8333, 0.16], ["C", 0.0, 0.0, 0.16], ["C", 0.1667, 0.3333, 0.16], ["C", 0.3333, 0.6667, 0.16], ["C", 0.3333, 0.1667, 0.16], ["C", 0.5, 0.5, 0.16], ["C", 0.6667, 0.8333, 0.16], ["C", 0.5, 1.0, 0.16], ["C", 0.6667, 0.3333, 0.16], ["C", 0.8333, 0.6667, 0.16], ["C", 0.8333, 0.1667, 0.16], ["Si", 1.0, 0.5, 0.197], ["Si", 0.1667, 0.8333, 0.197], ["Si", 0.0, 0.0, 0.197], ["Si", 0.1667, 0.3333, 0.197], ["Si", 0.3333, 0.6667, 0.197], ["Si", 0.3333, 0.1667, 0.197], ["Si", 0.5, 0.5, 0.197], ["Si", 0.6667, 0.8333, 0.197], ["Si", 0.5, 1.0, 0.197], ["Si", 0.6667, 0.3333, 0.197], ["Si", 0.8333, 0.6667, 0.197], ["Si", 0.8333, 0.1667, 0.197], ["C", 0.1667, 0.6667, 0.2094], ["C", 0.3333, 0.0, 0.2094], ["C", 0.1667, 0.1667, 0.2094], ["C", 0.3333, 0.5, 0.2094], ["C", 0.5, 0.8333, 0.2094], ["C", 0.5, 0.3333, 0.2094], ["C", 0.6667, 0.6667, 0.2094], ["C", 0.8333, 0.0, 0.2094], ["C", 0.6667, 0.1667, 0.2094], ["C", 0.8333, 0.5, 0.2094], ["C", 0.0, 0.8333, 0.2094], ["C", 0.0, 0.3333, 0.2094], ["H", 0.1667, 0.6667, 0.2303], ["H", 0.3333, 0.0, 0.2303], ["H", 0.1667, 0.1667, 0.2303], ["H", 0.3333, 0.5, 0.2303], ["H", 0.5, 0.8333, 0.2303], ["H", 0.5, 0.3333, 0.2303], ["H", 0.6667, 0.6667, 0.2303], ["H", 0.8333, 0.0, 0.2303], ["H", 0.6667, 0.1667, 0.2303], ["H", 0.8333, 0.5, 0.2303], ["H", 0.0, 0.8333, 0.2303], ["H", 0.0, 0.3333, 0.2303], ["O", 0.2754, 0.0264, 0.8484], ["O", 0.6626, 0.6505, 0.6103], ["Nb", 0.3087, 0.8762, 0.8295], ["O", 0.9802, 0.8111, 0.9272], ["O", 0.9852, 0.9815, 0.9679], ["O", 0.7891, 0.8031, 0.6954], ["Nb", 0.1949, 0.5873, 0.6886], ["O", 0.4077, 0.9021, 0.8646], ["O", 0.8555, 0.2481, 0.6694], ["O", 0.3292, 0.509, 0.6116], ["Nb", 0.0792, 0.7531, 0.6401], ["O", 0.6701, 0.3422, 0.5678], ["O", 0.6794, 0.3745, 0.6647], ["O", 0.8351, 0.172, 0.9664], ["Nb", 0.2207, 0.5035, 0.9412], ["Nb", 0.6863, 0.188, 0.591], ["O", 0.455, 0.8647, 0.8138], ["O", 0.8264, 0.5085, 0.9268], ["O", 0.8949, 0.6406, 0.6238], ["O", 0.0507, 0.3343, 0.6192], ["O", 0.0838, 0.196, 0.6564], ["Nb", 0.5231, 0.2788, 0.6476], ["O", 0.6464, 0.334, 0.9677], ["Nb", 0.1496, 0.5034, 0.5928], ["O", 0.5185, 0.1206, 0.6219], ["O", 0.2299, 0.204, 0.6122], ["Nb", 0.4839, 0.1488, 0.9437], ["O", 0.4205, 0.5696, 0.8121], ["O", 0.1988, 0.6775, 0.8267], ["O", 0.1058, 0.679, 0.7471], ["Nb", 0.9254, 0.9457, 0.6793], ["O", 0.3527, 0.1678, 0.9675], ["O", 0.1742, 0.8758, 0.5678], ["O", 0.6954, 0.8364, 0.9676], ["O", 0.1658, 0.4995, 0.7803], ["O", 0.5031, 0.8048, 0.6146], ["O", 0.9418, 0.1087, 0.7041], ["O", 0.3529, 0.0459, 0.9148], ["O", 0.6435, 0.8129, 0.5684], ["O", 0.4996, 0.5159, 0.5675], ["Nb", 0.522, 0.6624, 0.5932], ["O", 0.0027, 0.5155, 0.968], ["O", 0.6553, 0.17, 0.9279], ["O", 0.8214, 0.6412, 0.5686], ["O", 0.3368, 0.1663, 0.5674], ["O", 0.8456, 0.2778, 0.8943], ["Nb", 0.0942, 0.4884, 0.7463], ["O", 0.3762, 0.9897, 0.7324], ["O", 0.7986, 0.3693, 0.6083], ["O", 0.7395, 0.0916, 0.6175], ["O", 0.1335, 0.631, 0.6142], ["O", 0.3868, 0.7654, 0.7664], ["O", 0.9315, 0.2939, 0.7453], ["Nb", 0.2451, 0.3403, 0.6366], ["Nb", 0.4918, 0.9378, 0.6357], ["O", 0.3529, 0.5128, 0.9212], ["O", 0.0163, 0.5071, 0.5676], ["O", 0.8283, 0.6598, 0.9681], ["Nb", 0.8704, 0.2313, 0.7093], ["O", 0.6656, 0.1221, 0.7125], ["O", 0.1385, 0.9195, 0.617], ["Nb", 0.8442, 0.861, 0.9418], ["O", 0.2486, 0.5006, 0.6649], ["Nb", 0.7364, 0.3712, 0.895], ["O", 0.1573, 0.353, 0.568], ["O", 0.0406, 0.3297, 0.9277], ["O", 0.8072, 0.5016, 0.8714], ["O", 0.5616, 0.2213, 0.8739], ["O", 0.691, 0.6775, 0.9263], ["O", 0.5717, 0.9565, 0.6688], ["Nb", 0.3286, 0.6499, 0.801], ["O", 0.4915, 0.0152, 0.9675], ["O", 0.0031, 0.4454, 0.7057], ["O", 0.1469, 0.8113, 0.9681], ["O", 0.3021, 0.8508, 0.6434], ["O", 0.2563, 0.9128, 0.7912], ["O", 0.0112, 0.0094, 0.5689], ["O", 0.0777, 0.6344, 0.6681], ["Nb", 0.3926, 0.0544, 0.878], ["O", 0.5178, 0.5026, 0.9691], ["O", 0.3248, 0.6521, 0.5696], ["O", 0.2454, 0.5288, 0.7248], ["Nb", 0.1738, 0.0349, 0.5882], ["O", 0.3905, 0.3445, 0.6577], ["O", 0.0405, 0.8693, 0.6654], ["Nb", 0.2791, 0.8494, 0.7584], ["Nb", 0.6475, 0.5074, 0.9431], ["O", 0.3372, 0.7859, 0.697], ["O", 0.835, 0.9769, 0.6504], ["Nb", 0.9044, 0.1788, 0.6414], ["O", 0.823, 0.1853, 0.5676], ["O", 0.5288, 0.0402, 0.5687], ["O", 0.1474, 0.635, 0.924], ["O", 0.5498, 0.3457, 0.9209], ["O", 0.8456, 0.0107, 0.921], ["O", 0.5666, 0.3856, 0.6154], ["O", 0.4297, 0.1043, 0.6766], ["Nb", 0.7488, 0.5209, 0.5998], ["Nb", 0.0219, 0.6687, 0.9424], ["O", 0.1892, 0.3571, 0.9684], ["Nb", 0.4719, 0.9954, 0.6979], ["Nb", 0.8529, 0.1889, 0.9282], ["O", 0.3257, 0.6541, 0.9679]]}, "structure_after_r2scan": {"lattice_angstrom": [[9.228, 5.328, 0.0], [-9.228, 5.328, 0.0], [0.0, 0.0, 51.113]], "sites_fractional": [["Si", 0.002, 0.4999, 0.5358], ["Si", 0.1689, 0.838, 0.5361], ["Si", 0.0004, 0.0005, 0.5364], ["Si", 0.1659, 0.3346, 0.5362], ["Si", 0.3321, 0.6645, 0.537], ["Si", 0.3354, 0.1674, 0.5352], ["Si", 0.4986, 0.5002, 0.5354], ["Si", 0.6634, 0.8294, 0.5367], ["Si", 0.5035, 0.0055, 0.5368], ["Si", 0.6673, 0.335, 0.5356], ["Si", 0.8316, 0.6622, 0.5367], ["Si", 0.833, 0.1693, 0.5355], ["C", 0.168, 0.6692, 0.5246], ["C", 0.3362, 0.0015, 0.5235], ["C", 0.1667, 0.1672, 0.5242], ["C", 0.3327, 0.5002, 0.5235], ["C", 0.4987, 0.8342, 0.5251], ["C", 0.5007, 0.3347, 0.5239], ["C", 0.6676, 0.6663, 0.5239], ["C", 0.8321, 0.9994, 0.5254], ["C", 0.6674, 0.1688, 0.5233], ["C", 0.835, 0.4997, 0.5239], ["C", 0.998, 0.8322, 0.5246], ["C", 0.9997, 0.3331, 0.5234], ["Si", 0.1672, 0.6673, 0.4872], ["Si", 0.3342, 0.0, 0.4869], ["Si", 0.1665, 0.1669, 0.487], ["Si", 0.3331, 0.5001, 0.4869], ["Si", 0.4992, 0.8333, 0.4875], ["Si", 0.5, 0.3335, 0.4868], ["Si", 0.667, 0.6667, 0.487], ["Si", 0.833, 0.9996, 0.4873], ["Si", 0.6666, 0.1671, 0.4867], ["Si", 0.8337, 0.4998, 0.4869], ["Si", 0.9992, 0.8328, 0.4872], ["Si", 0.9997, 0.3332, 0.4868], ["C", 0.1667, 0.5, 0.4747], ["C", 0.3333, 0.8333, 0.4747], ["C", 0.1667, 1.0, 0.4747], ["C", 0.3333, 0.3333, 0.4747], ["C", 0.5, 0.6667, 0.4747], ["C", 0.5, 0.1667, 0.4747], ["C", 0.6667, 0.5, 0.4747], ["C", 0.8333, 0.8333, 0.4747], ["C", 0.6667, 1.0, 0.4747], ["C", 0.8333, 0.3333, 0.4747], ["C", 0.0, 0.6667, 0.4747], ["C", 0.0, 0.1667, 0.4747], ["Si", 0.1667, 0.5, 0.4376], ["Si", 0.3333, 0.8333, 0.4376], ["Si", 0.1667, 1.0, 0.4376], ["Si", 0.3333, 0.3333, 0.4376], ["Si", 0.5, 0.6667, 0.4376], ["Si", 0.5, 0.1667, 0.4376], ["Si", 0.6667, 0.5, 0.4376], ["Si", 0.8333, 0.8333, 0.4376], ["Si", 0.6667, 1.0, 0.4376], ["Si", 0.8333, 0.3333, 0.4376], ["Si", 0.0, 0.6667, 0.4376], ["Si", 0.0, 0.1667, 0.4376], ["C", 0.1667, 0.6667, 0.4253], ["C", 0.3333, 0.0, 0.4253], ["C", 0.1667, 0.1667, 0.4253], ["C", 0.3333, 0.5, 0.4253], ["C", 0.5, 0.8333, 0.4253], ["C", 0.5, 0.3333, 0.4253], ["C", 0.6667, 0.6667, 0.4253], ["C", 0.8333, 0.0, 0.4253], ["C", 0.6667, 0.1667, 0.4253], ["C", 0.8333, 0.5, 0.4253], ["C", 0.0, 0.8333, 0.4253], ["C", 0.0, 0.3333, 0.4253], ["Si", 0.1667, 0.6667, 0.3884], ["Si", 0.3333, 0.0, 0.3884], ["Si", 0.1667, 0.1667, 0.3884], ["Si", 0.3333, 0.5, 0.3884], ["Si", 0.5, 0.8333, 0.3884], ["Si", 0.5, 0.3333, 0.3884], ["Si", 0.6667, 0.6667, 0.3884], ["Si", 0.8333, 0.0, 0.3884], ["Si", 0.6667, 0.1667, 0.3884], ["Si", 0.8333, 0.5, 0.3884], ["Si", 0.0, 0.8333, 0.3884], ["Si", 0.0, 0.3333, 0.3884], ["C", 1.0, 0.5, 0.3762], ["C", 0.1667, 0.8333, 0.3762], ["C", 0.0, 0.0, 0.3762], ["C", 0.1667, 0.3333, 0.3762], ["C", 0.3333, 0.6667, 0.3762], ["C", 0.3333, 0.1667, 0.3762], ["C", 0.5, 0.5, 0.3762], ["C", 0.6667, 0.8333, 0.3762], ["C", 0.5, 1.0, 0.3762], ["C", 0.6667, 0.3333, 0.3762], ["C", 0.8333, 0.6667, 0.3762], ["C", 0.8333, 0.1667, 0.3762], ["Si", 1.0, 0.5, 0.3391], ["Si", 0.1667, 0.8333, 0.3391], ["Si", 0.0, 0.0, 0.3391], ["Si", 0.1667, 0.3333, 0.3391], ["Si", 0.3333, 0.6667, 0.3391], ["Si", 0.3333, 0.1667, 0.3391], ["Si", 0.5, 0.5, 0.3391], ["Si", 0.6667, 0.8333, 0.3391], ["Si", 0.5, 1.0, 0.3391], ["Si", 0.6667, 0.3333, 0.3391], ["Si", 0.8333, 0.6667, 0.3391], ["Si", 0.8333, 0.1667, 0.3391], ["C", 0.1667, 0.6667, 0.3268], ["C", 0.3333, 0.0, 0.3268], ["C", 0.1667, 0.1667, 0.3268], ["C", 0.3333, 0.5, 0.3268], ["C", 0.5, 0.8333, 0.3268], ["C", 0.5, 0.3333, 0.3268], ["C", 0.6667, 0.6667, 0.3268], ["C", 0.8333, 0.0, 0.3268], ["C", 0.6667, 0.1667, 0.3268], ["C", 0.8333, 0.5, 0.3268], ["C", 0.0, 0.8333, 0.3268], ["C", 0.0, 0.3333, 0.3268], ["H", 0.1667, 0.6667, 0.3058], ["H", 0.3333, 0.0, 0.3058], ["H", 0.1667, 0.1667, 0.3058], ["H", 0.3333, 0.5, 0.3058], ["H", 0.5, 0.8333, 0.3058], ["H", 0.5, 0.3333, 0.3058], ["H", 0.6667, 0.6667, 0.3058], ["H", 0.8333, 0.0, 0.3058], ["H", 0.6667, 0.1667, 0.3058], ["H", 0.8333, 0.5, 0.3058], ["H", 0.0, 0.8333, 0.3058], ["H", 0.0, 0.3333, 0.3058], ["Si", 0.9998, 0.5004, 0.0002], ["Si", 0.1633, 0.8284, 0.0002], ["Si", 0.9982, 0.9972, 0.9999], ["Si", 0.1701, 0.3362, 0.9996], ["Si", 0.3325, 0.6644, 0.9997], ["Si", 0.3339, 0.1655, 0.9997], ["Si", 0.5004, 0.4991, 0.0012], ["Si", 0.6702, 0.8329, 0.9994], ["Si", 0.4983, 0.999, 0.0001], ["Si", 0.6629, 0.3316, 1.0], ["Si", 0.8313, 0.6639, 0.0008], ["Si", 0.8344, 0.1672, 0.9989], ["C", 0.1669, 0.6654, 0.0127], ["C", 0.3307, 0.9972, 0.0119], ["C", 0.1664, 0.1656, 0.011], ["C", 0.3352, 0.5006, 0.0128], ["C", 0.5013, 0.8331, 0.0109], ["C", 0.498, 0.3313, 0.0129], ["C", 0.6668, 0.6664, 0.0127], ["C", 0.8338, 0.0012, 0.012], ["C", 0.6666, 0.1662, 0.0115], ["C", 0.8312, 0.4973, 0.0122], ["C", 0.9984, 0.8312, 0.0124], ["C", 0.0004, 0.3333, 0.0116], ["Si", 0.1667, 0.6663, 0.0493], ["Si", 0.3326, 0.9993, 0.049], ["Si", 0.1667, 0.1664, 0.0487], ["Si", 0.3336, 0.5002, 0.0493], ["Si", 0.5003, 0.8332, 0.0487], ["Si", 0.4994, 0.3327, 0.0494], ["Si", 0.6667, 0.6668, 0.0494], ["Si", 0.8333, 0.0004, 0.049], ["Si", 0.6669, 0.1667, 0.0489], ["Si", 0.8327, 0.4993, 0.0492], ["Si", 0.9995, 0.8328, 0.0493], ["Si", 1.0, 0.3332, 0.0488], ["C", 0.1667, 0.5, 0.0615], ["C", 0.3333, 0.8333, 0.0615], ["C", 0.1667, 1.0, 0.0615], ["C", 0.3333, 0.3333, 0.0615], ["C", 0.5, 0.6667, 0.0615], ["C", 0.5, 0.1667, 0.0615], ["C", 0.6667, 0.5, 0.0615], ["C", 0.8333, 0.8333, 0.0615], ["C", 0.6667, 1.0, 0.0615], ["C", 0.8333, 0.3333, 0.0615], ["C", 0.0, 0.6667, 0.0615], ["C", 0.0, 0.1667, 0.0615], ["Si", 0.1667, 0.5, 0.0985], ["Si", 0.3333, 0.8333, 0.0985], ["Si", 0.1667, 1.0, 0.0985], ["Si", 0.3333, 0.3333, 0.0985], ["Si", 0.5, 0.6667, 0.0985], ["Si", 0.5, 0.1667, 0.0985], ["Si", 0.6667, 0.5, 0.0985], ["Si", 0.8333, 0.8333, 0.0985], ["Si", 0.6667, 1.0, 0.0985], ["Si", 0.8333, 0.3333, 0.0985], ["Si", 0.0, 0.6667, 0.0985], ["Si", 0.0, 0.1667, 0.0985], ["C", 0.1667, 0.6667, 0.1109], ["C", 0.3333, 0.0, 0.1109], ["C", 0.1667, 0.1667, 0.1109], ["C", 0.3333, 0.5, 0.1109], ["C", 0.5, 0.8333, 0.1109], ["C", 0.5, 0.3333, 0.1109], ["C", 0.6667, 0.6667, 0.1109], ["C", 0.8333, 0.0, 0.1109], ["C", 0.6667, 0.1667, 0.1109], ["C", 0.8333, 0.5, 0.1109], ["C", 0.0, 0.8333, 0.1109], ["C", 0.0, 0.3333, 0.1109], ["Si", 0.1667, 0.6667, 0.1478], ["Si", 0.3333, 0.0, 0.1478], ["Si", 0.1667, 0.1667, 0.1478], ["Si", 0.3333, 0.5, 0.1478], ["Si", 0.5, 0.8333, 0.1478], ["Si", 0.5, 0.3333, 0.1478], ["Si", 0.6667, 0.6667, 0.1478], ["Si", 0.8333, 0.0, 0.1478], ["Si", 0.6667, 0.1667, 0.1478], ["Si", 0.8333, 0.5, 0.1478], ["Si", 0.0, 0.8333, 0.1478], ["Si", 0.0, 0.3333, 0.1478], ["C", 1.0, 0.5, 0.16], ["C", 0.1667, 0.8333, 0.16], ["C", 0.0, 0.0, 0.16], ["C", 0.1667, 0.3333, 0.16], ["C", 0.3333, 0.6667, 0.16], ["C", 0.3333, 0.1667, 0.16], ["C", 0.5, 0.5, 0.16], ["C", 0.6667, 0.8333, 0.16], ["C", 0.5, 1.0, 0.16], ["C", 0.6667, 0.3333, 0.16], ["C", 0.8333, 0.6667, 0.16], ["C", 0.8333, 0.1667, 0.16], ["Si", 1.0, 0.5, 0.197], ["Si", 0.1667, 0.8333, 0.197], ["Si", 0.0, 0.0, 0.197], ["Si", 0.1667, 0.3333, 0.197], ["Si", 0.3333, 0.6667, 0.197], ["Si", 0.3333, 0.1667, 0.197], ["Si", 0.5, 0.5, 0.197], ["Si", 0.6667, 0.8333, 0.197], ["Si", 0.5, 1.0, 0.197], ["Si", 0.6667, 0.3333, 0.197], ["Si", 0.8333, 0.6667, 0.197], ["Si", 0.8333, 0.1667, 0.197], ["C", 0.1667, 0.6667, 0.2094], ["C", 0.3333, 0.0, 0.2094], ["C", 0.1667, 0.1667, 0.2094], ["C", 0.3333, 0.5, 0.2094], ["C", 0.5, 0.8333, 0.2094], ["C", 0.5, 0.3333, 0.2094], ["C", 0.6667, 0.6667, 0.2094], ["C", 0.8333, 0.0, 0.2094], ["C", 0.6667, 0.1667, 0.2094], ["C", 0.8333, 0.5, 0.2094], ["C", 0.0, 0.8333, 0.2094], ["C", 0.0, 0.3333, 0.2094], ["H", 0.1667, 0.6667, 0.2303], ["H", 0.3333, 0.0, 0.2303], ["H", 0.1667, 0.1667, 0.2303], ["H", 0.3333, 0.5, 0.2303], ["H", 0.5, 0.8333, 0.2303], ["H", 0.5, 0.3333, 0.2303], ["H", 0.6667, 0.6667, 0.2303], ["H", 0.8333, 0.0, 0.2303], ["H", 0.6667, 0.1667, 0.2303], ["H", 0.8333, 0.5, 0.2303], ["H", 0.0, 0.8333, 0.2303], ["H", 0.0, 0.3333, 0.2303], ["O", 0.2966, 0.97, 0.8489], ["O", 0.6638, 0.6402, 0.6104], ["Nb", 0.357, 0.8344, 0.832], ["O", 0.978, 0.8065, 0.9275], ["O", 0.9848, 0.979, 0.968], ["O", 0.7783, 0.7773, 0.6889], ["Nb", 0.2053, 0.5735, 0.6881], ["O", 0.4575, 0.8821, 0.8662], ["O", 0.8663, 0.231, 0.6698], ["O", 0.3343, 0.4988, 0.611], ["Nb", 0.0908, 0.7397, 0.6393], ["O", 0.6705, 0.3366, 0.5681], ["O", 0.6874, 0.365, 0.6652], ["O", 0.8364, 0.1681, 0.9667], ["Nb", 0.22, 0.503, 0.9419], ["Nb", 0.6861, 0.1809, 0.5907], ["O", 0.5041, 0.8326, 0.8143], ["O", 0.826, 0.5048, 0.9269], ["O", 0.9015, 0.6306, 0.6233], ["O", 0.0547, 0.3245, 0.618], ["O", 0.0919, 0.1924, 0.6562], ["Nb", 0.5313, 0.2686, 0.6481], ["O", 0.6459, 0.3302, 0.9677], ["Nb", 0.1548, 0.4932, 0.5918], ["O", 0.5216, 0.1097, 0.6227], ["O", 0.2349, 0.1911, 0.6126], ["Nb", 0.4846, 0.1442, 0.9443], ["O", 0.4825, 0.547, 0.8091], ["O", 0.2548, 0.6353, 0.8284], ["O", 0.1422, 0.6474, 0.7489], ["Nb", 0.9257, 0.924, 0.6762], ["O", 0.3524, 0.1636, 0.9674], ["O", 0.175, 0.866, 0.5677], ["O", 0.6937, 0.8334, 0.9677], ["O", 0.2189, 0.4702, 0.779], ["O", 0.5067, 0.7962, 0.6147], ["O", 0.9527, 0.0788, 0.7031], ["O", 0.3636, 0.0267, 0.9149], ["O", 0.6448, 0.8066, 0.5685], ["O", 0.4999, 0.5083, 0.5674], ["Nb", 0.525, 0.6543, 0.5928], ["O", 0.0016, 0.5132, 0.9682], ["O", 0.6583, 0.1667, 0.9282], ["O", 0.8234, 0.6372, 0.5687], ["O", 0.3339, 0.159, 0.5673], ["O", 0.8469, 0.2755, 0.8945], ["Nb", 0.1335, 0.4595, 0.7464], ["O", 0.4081, 0.968, 0.7348], ["O", 0.8008, 0.3605, 0.6083], ["O", 0.7394, 0.0838, 0.6177], ["O", 0.1405, 0.6209, 0.6148], ["O", 0.4318, 0.743, 0.7661], ["O", 0.9682, 0.2656, 0.7441], ["Nb", 0.2544, 0.3303, 0.6365], ["Nb", 0.503, 0.9296, 0.6366], ["O", 0.3502, 0.5098, 0.9215], ["O", 0.019, 0.5013, 0.5679], ["O", 0.8265, 0.657, 0.9681], ["Nb", 0.8908, 0.2087, 0.709], ["O", 0.6885, 0.1031, 0.7133], ["O", 0.1468, 0.9076, 0.6172], ["Nb", 0.8432, 0.8569, 0.9426], ["O", 0.2607, 0.4919, 0.6638], ["Nb", 0.7344, 0.3641, 0.8958], ["O", 0.159, 0.3467, 0.5677], ["O", 0.0379, 0.3303, 0.9281], ["O", 0.7911, 0.487, 0.871], ["O", 0.5632, 0.1982, 0.8744], ["O", 0.6887, 0.6719, 0.9264], ["O", 0.584, 0.9358, 0.6694], ["Nb", 0.381, 0.6208, 0.8002], ["O", 0.493, 0.0125, 0.9678], ["O", 0.0251, 0.4259, 0.7062], ["O", 0.1461, 0.809, 0.9683], ["O", 0.3125, 0.8416, 0.6445], ["O", 0.2962, 0.8683, 0.7935], ["O", 0.0144, 0.0039, 0.5692], ["O", 0.0884, 0.6228, 0.6684], ["Nb", 0.4127, 0.0212, 0.8792], ["O", 0.5175, 0.4997, 0.9692], ["O", 0.3258, 0.6458, 0.5695], ["O", 0.2743, 0.5038, 0.7229], ["Nb", 0.1755, 0.0221, 0.5878], ["O", 0.3937, 0.3272, 0.6583], ["O", 0.0461, 0.85, 0.6654], ["Nb", 0.3158, 0.8191, 0.7598], ["Nb", 0.6466, 0.5037, 0.9434], ["O", 0.3494, 0.7692, 0.6981], ["O", 0.8547, 0.9683, 0.6456], ["Nb", 0.912, 0.1694, 0.64], ["O", 0.8236, 0.1785, 0.5678], ["O", 0.5275, 0.0354, 0.5688], ["O", 0.1488, 0.6366, 0.9242], ["O", 0.5486, 0.3393, 0.921], ["O", 0.8464, 0.0056, 0.9213], ["O", 0.5738, 0.3782, 0.6165], ["O", 0.4499, 0.0898, 0.6784], ["Nb", 0.7539, 0.5151, 0.5996], ["Nb", 0.0215, 0.666, 0.9429], ["O", 0.1897, 0.356, 0.9684], ["Nb", 0.4908, 0.9782, 0.6991], ["Nb", 0.8534, 0.1842, 0.9289], ["O", 0.3266, 0.6538, 0.9681]]}, "definitions": "The barrier for holes is the channel's valence edge less the insulator's, and that for electrons is the insulator's conduction edge less the channel's. By our own rule, the glass's valence edge passes over one filled level for every 20 anions, which in oxides usually puts it 0.2 to 0.7 eV under the highest, and with nitrogen can put it further. Its conduction edge passes over up to as many empty levels that are spread over fewer than ten atoms.", "notes_on_the_results": {"known_limit": "Against 12 measured cases on GaN and SiC, ten of this method's conduction edges were within about 0.8 eV, as often high as low. MgO's was about 3 eV too low, and that of an oxide of Al and Ti 1.5 eV too high. So a change in the barrier for electrons between insulators was no better than predicting none. "}, "run_times": ["r²SCAN and HSE06 on the channel's crystal (8 atoms): 8 s on 16 vCPUs (Intel Xeon).", "melt, quench and vibrations of the glass with PET-MAD, 6 runs (98 atoms): 1,696 to 1,790 s each on 4 vCPUs (Intel Xeon).", "r²SCAN relaxation of the glass in the DFT code, 6 runs (98 atoms): 217 to 749 s each on 16 vCPUs (AMD EPYC, Intel Xeon).", "levels of the glass in the DFT code, once with HSE06 and twice with dielectric-dependent PBE0, 6 runs (98 atoms): 242 to 459 s each on 16 vCPUs (AMD EPYC).", "melt and quench of the insulator on the channel with PET-MAD, 10 runs (271 atoms): 663 to 1,273 s each on 16 vCPUs (AMD EPYC, Intel Xeon).", "r²SCAN relaxation of the stack in the DFT code, 10 runs (367 atoms): 228 to 812 s each on 16 vCPUs (AMD EPYC)."]}